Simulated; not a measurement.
{"formula": "LiEuF4", "space_group": "I4_1/a", "property": "magnetic ground state among collinear orders", "method": {"name": "r²SCAN", "program": "dft", "known_error": "On compounds whose moments are Eu's in our tests, it told rightly whether a magnet has a net moment or is an antiferromagnet in 40 of 65, gave a net moment to 25 of the 51 antiferromagnets, and gave moments to all 6 that have no magnetic order. Its competing phases and elements may have used any of our builds. Put on one zero, their energies agreed within 0.13 meV per atom in nine of ten, but about one magnetic run in fifty ended in another state."}, "notes": ["The moments are spins alone, and a site's is that within a sphere whose radius is about 0.4 of its atom's shortest bond.", "r²SCAN puts Eu's filled 4f levels too high, which narrows the gap of a compound of divalent Eu or closes it, and its volume can be 5% too small. It also binds trivalent Eu too weakly, by about 0.6 eV for each Eu atom beyond its usual error, in our test against measurement.", "Beside the open 4f shell of trivalent Ce, Eu or Yb, the gap in r²SCAN usually opens at the 4f levels, and was 4 to 8 times too narrow in our tests on five oxides."], "caution": "Some of these results are doubtful; see the notes after them.", "structure": {"origin_choice": 2, "cell": {"a": 5.213, "c": 11.031}, "sites": [["Li", "4a", 0, 0.25, 0.125], ["Eu", "4b", 0, 0.25, 0.625], ["F", "16f", 0.164, 0.0239, 0.7921]], "relaxed_in": "r²SCAN", "starting_structure": "a guess, made by putting other elements into another crystal's structure, and relaxing or resizing it with learned potentials"}, "values": {"magnetic_order": "antiferromagnetic", "kind_of_order_is_decided_in_this_method": true, "net_moment_μB_per_formula_unit": 0.0, "site_moments_μB": {"Eu": [5.9, -5.9]}, "list_of_orders": [{"order": "the ground state's order (spins opposed in all of the Eu–Eu pairs at 3.79 Å and none at 5.21 Å)", "energy_meV_per_magnetic_atom": -0.7}, {"order": "spins opposed in 3/4 of the Eu–Eu pairs at 3.79 Å and half at 5.21 Å", "energy_meV_per_magnetic_atom": -0.5}, {"order": "spins opposed in half of the Eu–Eu pairs at 3.79 Å and all at 5.21 Å", "energy_meV_per_magnetic_atom": -0.3}, {"order": "spins opposed in half of the Eu–Eu pairs at 3.79 Å and none at 5.21 Å", "energy_meV_per_magnetic_atom": -0.3}, {"order": "parallel spins", "energy_meV_per_magnetic_atom": 0}]}, "ground_state": {"method": "r²SCAN", "program": "dft", "energy_above_hull_meV_per_atom": 0}, "notes_on_the_results": {"notes": ["By their coarse meshes of k-points, the list's energies can be several meV off.", "The lowest orders that were compared lie within 1 meV per magnetic atom of each other, so in this method the crystal would order only below about 10 K, if at all, unless other pairs of spins couple more strongly.", "Its Eu has a moment of about 6 μB, which marks it as trivalent, or nearly so. The real trivalent ion has no moment in its ground state, since its orbital moment, which is left out here, cancels its spin. r²SCAN also puts its one empty majority-spin 4f level at or just above the Fermi level, which closes any real gap or makes it far too narrow.", "Spins are opposed in all of the Eu–Eu pairs at 3.79 Å and in none at 5.21 Å. The spins form alternating (001) layers, 2.8 Å apart.", "This is the lowest state found from six collinear starts. The list's distances and energies, per Eu, are from rougher runs with fewer k-points, on the structure relaxed from parallel spins. With the full k-points, and relaxed only where that promised a gain, this state lies 0.7 meV per Eu below parallel spins. Relaxing this order promised next to no gain, so its structure is the one to which the parallel start relaxed. The list leaves out further states, from −0.1 up."]}}